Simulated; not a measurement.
{"material": "amorphous Sn₄₉In₃₄Mg₁₇ oxide", "nominal_atomic_percent": {"In": 12.78, "Mg": 6.39, "O": 62.41, "Sn": 18.42}, "how_its_cells_were_made": "The learned potential PET-MAD-S 1.6 cooled 6 melts of about 97 atoms (starting temperature 3500 to 3800 K) at 77 to 240 K/ps, with its pressure corrected to DFT's, to 45% of their starting temperature, and then to 300 K in a few ps. VASP, in r²SCAN+rVV10 without spin, then relaxed each glass's atoms and volume at 0 K. Springs kept the hot anions from pairing. So fast a quench leaves more disorder than a real glass has, and the composition may really crystallise or unmix.", "cells": 6, "density": {"method": "The volume that VASP's r²SCAN+rVV10 gave after the learned potential's quench.", "known_error": "It was 4% from the measured density (root mean square) in 45 oxide glasses and dense films.", "g_per_cm3": 6.21}, "thermal_conductivity": {"method": "Calculated by the harmonic theory of Allen and Feldman, in r²SCAN+rVV10 without spin, by our plane-wave PAW DFT code. That relaxed each cell's atoms again at its volume, to 0.003 eV/Å, and found its force constants by perturbation theory, at 500 eV and Γ. They were interpolated to 4×4×4 wavevectors, with the long-ranged forces of the Born charges. A mode's diffusivity sums its couplings to the others by the heat flux, and we gave that sum's delta function a Gaussian's standard deviation of 1.1 to 1.2 meV, which is four spacings of the lower half of the modes. The modes have Bose–Einstein statistics, and the structure is frozen at every temperature. Anharmonicity, the long free paths of sound waves, any electrons' heat and a film's interfaces are left out.", "known_error": "It usually reads low, and it failed its check on films. For about 55 bulk oxide glasses at room temperature, it gave a median 0.8 of the measured value, and 0.65 to 1.1 for eight in ten. About a quarter of those were measured as diffusivities, which we multiplied by our own heat capacities. For 19 oxide and nitride films the median was 0.8 too, but that range was 0.5 to 1.6, and it predicted the changes between one laboratory's films no better than assuming none. In–Zn and In–Ga–Zn oxides read 0.45 to 0.75, and no oxide of Hf or Zr could be checked. Other temperatures are nearly unchecked, and the cold values can be much lower still, as Si₃N₄'s was at 100 K.", "numerical_tests": "In tests on three to fourteen oxide cells each, other k-points, a higher cutoff or HSE06 moved the value at 300 K by under 2%. Twice the atoms moved Al₂O₃'s by 2%, and SiO₂'s by −1 ± 8%. VASP's force constants, with our own sum, agreed within 3% in two cells.", "at_300_k_w_per_m_k": 0.779, "its_standard_error_over_the_cells": 0.01, "by_cell_at_300_k_w_per_m_k": {"1": 0.741, "2": 0.767, "3": 0.81, "4": 0.786, "5": 0.769, "6": 0.803}, "thermal_diffusivity_at_300_k_mm2_per_s": 0.316, "by_temperature_w_per_m_k": {"100 K": 0.415, "150 K": 0.558, "200 K": 0.659, "250 K": 0.73, "300 K": 0.779, "400 K": 0.84, "500 K": 0.873, "600 K": 0.893}}, "minimum_thermal_conductivity": {"method": "Cahill and Pohl's formula, for comparison, with the speeds of sound from Voigt's averages of VASP's r²SCAN+rVV10 elastic constants. For those a learned potential proposed how the ions follow a strain.", "known_error": "For about 75 oxides and nitrides, the value at 300 K was a median 1.0 times the measured one, and 0.7 to 1.6 for eight in ten. Such cells' Young's moduli average about a fifth under the measured ones, so the speeds are probably a tenth low.", "longitudinal_and_transverse_speeds_km_per_s": [5.14, 2.65], "at_300_k_w_per_m_k": 0.94, "at_high_temperature_w_per_m_k": 1.1}, "thermodynamics": {"method": "Our harmonic sums over the same r²SCAN+rVV10 modes of our DFT code, at constant volume.", "known_error": "They weren't checked against measurements. They leave out anharmonicity, expansion, the glass transition and the configurational entropy.", "heat_capacity_j_per_g_k": {"100 K": 0.165, "150 K": 0.248, "200 K": 0.313, "250 K": 0.361, "300 K": 0.397, "400 K": 0.441, "500 K": 0.465, "600 K": 0.48}, "vibrational_entropy_at_300_k_j_per_k_and_mole_of_atoms": 20.2, "zero_point_energy_mev_per_atom": 66.4}, "vibrations": {"method": "Our sums over the same harmonic r²SCAN+rVV10 modes and Allen–Feldman diffusivities of our DFT code, with the cells pooled. A participation ratio is 1 where all atoms share a mode's energy equally.", "known_error": "They weren't checked against measurements. In four cells of various glasses, VASP's wavenumbers agreed within about 5 cm⁻¹ (root mean square). So small a cell describes the lowest band poorly, and overstates a localised mode's participation ratio.", "columns": ["per cent of the modes", "their mean diffusivity in mm²/s", "per cent of the conductivity at 300 K", "their mean participation ratio at Γ", "per cent of the infrared intensity at Γ, by the Born charges of every cell"], "by_wavenumber_per_cm": {"0 to 50": [1.5, 0.957, 5.9, 0.17, 0.2], "50 to 100": [7.7, 0.497, 15.6, 0.25, 1.1], "100 to 150": [10.2, 0.425, 17.3, 0.29, 1.6], "150 to 200": [9.4, 0.365, 13.4, 0.36, 4.0], "200 to 250": [8.8, 0.302, 10.0, 0.38, 6.0], "250 to 300": [7.5, 0.248, 6.7, 0.38, 7.5], "300 to 350": [6.9, 0.224, 5.2, 0.32, 9.2], "350 to 400": [6.7, 0.215, 4.6, 0.31, 9.6], "400 to 450": [6.7, 0.229, 4.5, 0.29, 13.9], "450 to 500": [6.9, 0.251, 4.7, 0.28, 13.8], "500 to 550": [6.8, 0.258, 4.4, 0.27, 12.1], "550 to 600": [5.8, 0.237, 3.2, 0.24, 7.1], "600 to 650": [5.1, 0.214, 2.3, 0.2, 5.9], "650 to 700": [5.0, 0.163, 1.5, 0.15, 4.0], "700 to 750": [3.4, 0.112, 0.6, 0.1, 2.6], "750 to 800": [1.3, 0.044, 0.1, 0.04, 0.9], "800 to 850": [0.3, 0.022, 0.0, 0.02, 0.4]}}, "dielectric_response": {"method": "Perturbation theory in r²SCAN+rVV10 by our DFT code, on a shifted 2×2×2 mesh, with the ions' part from the harmonic modes at Γ. One soft mode can dominate that part in a cell, so these are medians over every cell.", "known_error": "These weren't themselves checked against measurements. In 356 oxide cells both constants were a median 2% above those of a method in VASP, whose static constant erred by about 25% against measured oxides. That one was 1.6 to 1.8 times too high for five of nine films with much La or Zr, and only 0.4 to 0.6 of the four highest measured constants, those of Nb₂O₅, SrTa₂O₆, LaLuO₃ and a bismuth borate.", "electronic_dielectric_constant": 4.13, "static_dielectric_constant": 14.7, "mean_born_charges_e": {"In": 3.29, "Mg": 2.13, "O": -2.06, "Sn": 3.96}}, "notes_on_the_results": {"remarks": ["1 of the 6 melts showed Bragg peaks at first, and ended amorphous only when cooled again, faster."]}, "run_times": ["r²SCAN+rVV10 relaxation, perturbation theory with a field and Allen–Feldman sums in our DFT code, 6 runs (96 to 103 atoms): 560 to 638 s each on 16 vCPUs (AMD EPYC)."]}